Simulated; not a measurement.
{"formula": "Zr3TiSn2", "space_group": "Ibam", "property": "electric field gradients and quadrupole couplings", "method": {"name": "r²SCAN", "program": "dft", "known_error": "In our tests on 74 crystals, none a known magnet or with a U, 83 quadrupole couplings lay typically 10% from the measured ones, but small ones can be far off, and in four salts with nearly degenerate d orbitals Fe's Mössbauer splittings were mostly 1.6 to 3 times too large."}, "notes": ["The gradients are for atoms at rest. Vzz is the tensor's principal value of largest size. A coupling is the size of eQVzz/h, for the isotope's tabulated quadrupole moment Q (Stone, IAEA, INDC(NDS)-0833, 2021). A site's number counts its element's sites in the structure's order.", "Spin–orbit coupling is left out, which can move the gradients at and beside Sn. In our tests it moved some heavy elements' by next to nothing, and Bi's in Bi₂Se₃ by over half.", "The gradients are those of the magnetic state, whose order, uneven filling of the orbitals or slight distortion can give a site a gradient or an asymmetry that the structure's symmetry forbids. Where it makes a site's atoms differ, the largest is given. An NQR line leaves out the hyperfine field of that order, which would split it.", "The remaining notes are on the crystal's structure and ground state.", "r²SCAN can give a metal moments that are too large, or that the real one lacks, and can choose the wrong order."], "caution": "Some of these results are doubtful; see the notes after them.", "values": {"sites": {"Zr1": {"Vzz_1e21_V_per_m2": -5.37, "asymmetry": 0.73, "isotope": "91Zr", "quadrupole_coupling_size_MHz": 22.9, "highest_NQR_line_MHz": 6.33}, "Zr2": {"Vzz_1e21_V_per_m2": -5.28, "asymmetry": 0.07, "isotope": "91Zr", "quadrupole_coupling_size_MHz": 22.5, "highest_NQR_line_MHz": 6.74}, "Ti": {"Vzz_1e21_V_per_m2": 0.58, "asymmetry": 0.18, "Vzz_axis": "along b", "isotope": "49Ti", "quadrupole_coupling_size_MHz": 3.48, "highest_NQR_line_MHz": 0.743}, "Sn": {"Vzz_1e21_V_per_m2": -3.7, "asymmetry": 0.24}}}, "structure": {"cell": {"a": 5.78, "b": 15.899, "c": 5.771}, "sites": [["Zr", "4a", 0, 0, 0.25], ["Zr", "8j", 0.2429, 0.1791, 0], ["Ti", "4b", 0.5, 0, 0.25], ["Sn", "8j", 0.2393, 0.3651, 0]], "relaxed_in": "r²SCAN", "starting_structure": "a calculated one from the Alexandria database"}, "ground_state": {"method": "r²SCAN", "program": "dft", "energy_above_hull_meV_per_atom": 34, "magnetic_order": "antiferromagnetic"}, "notes_on_the_results": {"notes": ["At Zr1, Zr2 and Sn, a coarser mesh of k-points may change the gradient by up to a quarter, or by 0.04 × 10²¹ V/m² where it is small.", "The remaining notes are on the crystal's structure and ground state.", "The crystal's relaxation began in space group C2/c with 12 atoms in the primitive cell, and ended within 0.03 Å of the higher symmetry of space group Ibam."]}, "run_times": {"this_property": ["r²SCAN single point with electric field gradients, 2 runs (24 atoms, spin-polarised): 1.7 min (180 k-points) and 15 min (378 k-points) on 16 vCPUs."]}}